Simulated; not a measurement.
{"formula": "FeGeS", "space_group": "P2_1/c", "property": "dielectric response", "method": {"name": "r²SCAN perturbation theory, at 0 K", "program": "dft"}, "notes": ["In our tests on crystals that have gaps under 1.5 eV and no Pb or Bi, the electronic permittivity was up to 40% off.", "The indices and the reflectance, at normal incidence, hold well below the gap and above the vibrations, and the polarisability is by Clausius and Mossotti's relation. A single permittivity is a mean over directions, and the single index and the reflectance follow from the mean electronic permittivity. The principal indices are listed lowest first, and the birefringence is their spread.", "Tensors have x along a and y in the plane of a and b, and a Born tensor is that of the atom at its site's listed position, with a row for each direction of the field.", "The listed frequencies are harmonic, at Γ and transverse, with each degenerate set given once. Stability away from Γ wasn't calculated."], "caution": "Some of these results are doubtful; see the notes after them.", "values": {"static_permittivity": 33.8, "electronic_permittivity": 21.1, "ionic_permittivity": 12.7, "refractive_index": 4.59, "principal_refractive_indices": [4.409, 4.55, 4.816], "birefringence": 0.408, "reflectance_below_the_gap": 0.413, "electronic_polarisability_Å3_per_formula_unit": 8.72, "static_permittivity_tensor": [[39.0, 0, -0.6], [0, 31.1, 0], [-0.6, 0, 31.3]], "electronic_permittivity_tensor": [[19.5, 0, -0.2], [0, 23.2, 0], [-0.2, 0, 20.7]], "born_charges_e": [{"site": "Fe", "mean": -5.26, "tensor": [[-6.13, -0.02, -0.02], [0.14, -4.46, -1.1], [0.01, -0.4, -5.19]]}, {"site": "Ge", "mean": 3.53, "tensor": [[3.95, -0.13, 0.04], [-0.02, 3.08, -0.05], [-0.02, -0.21, 3.55]]}, {"site": "S", "mean": 1.73, "tensor": [[2.18, -0.03, -0.02], [-0.02, 1.38, 0.22], [0.01, 0.38, 1.64]]}], "infrared_active_frequencies_cm-1": [148, 172, 182, 223, 234, 252, 261, 280, 282, 330, 339, 351, 352, 395, 396], "permittivity_that_each_adds": [0.02, 0.72, 1.2, 5.01, 0.07, 0.18, 1.25, 0.63, 0.44, 0.0, 0.84, 0.43, 0.65, 0.35, 0.88], "other_optical_frequencies_cm-1": [120, 123, 160, 162, 184, 190, 217, 233, 292, 301, 313, 323, 327, 341, 344, 368, 384, 419], "highest_polar_longitudinal_frequency_cm-1": 427}, "structure": {"cell": {"a": 5.644, "b": 5.826, "c": 5.816, "beta": 118.6}, "sites": [["Fe", "4e", 0.2299, 0.0118, 0.4905], ["Ge", "4e", 0.3398, 0.6491, 0.6786], ["S", "4e", 0.1583, 0.1249, 0.8181]], "relaxed_in": "r²SCAN", "starting_structure": "a calculated one from the Alexandria database"}, "ground_state": {"method": "r²SCAN", "program": "dft", "energy_above_hull_meV_per_atom": 185, "magnetic_order": "none"}, "notes_on_the_results": {"notes": ["The k-mesh may be coarse for the vibrations. It wasn't refined further, since a small error in their forces would change the static permittivity by under 4%.", "The least direct gap is only 0.63 eV in r²SCAN, whose gaps are usually too narrow, so the electronic permittivity and the figures that grow with it may be too large. In our tests r²SCAN's ε∞ was 7% above measurement in GaAs, but 29% in Cu₂O, whose band edge has d states.", "Of the 12.7 that the ions add to the mean permittivity, 5.01 comes from the vibration at 223 cm⁻¹ (kinetic energy 52% Ge and 44% Fe), 1.25 from that at 261 cm⁻¹ (52% Fe, 37% Ge and 10% S) and 1.20 from that at 182 cm⁻¹ (84% Ge and 14% Fe). The lowest vibration that adds 0.1 or more is at 172 cm⁻¹ (84% Ge), and adds 0.72. The polar vibrations' mean frequency, weighted by what each adds and taken over inverse squares, is 239 cm⁻¹.", "The lowest optical vibration's kinetic energy is 72% Ge, 15% Fe and 13% S, and the highest one's 89% S.", "The structure's symmetry forbids piezoelectricity.", "The remaining notes are on the crystal's structure and ground state.", "At its size, the gap in r²SCAN is typically 20 to 40% too narrow, by our tests, and can be under half the real one."], "on_the_method": {"known_error": "In our tests against measurements, in r²SCAN, electronic permittivities over 5, in transition metals' compounds, were typically 16% too high (12 crystals), and static ones from 20 to 40 were 16% off (20, mostly measured at room temperature)."}}, "run_times": {"this_property": ["r²SCAN DFPT Γ-point phonons, permittivity and Born charges with their ground state (12 atoms, 240 k-points, further k-points of its own for the field's response): 3.1 min on 16 vCPUs (Intel Xeon)."]}}